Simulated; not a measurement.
{"formula": "RbTlHfS3", "space_group": "P2_1/m", "property": "electric field gradients and quadrupole couplings", "method": {"name": "r²SCAN+rVV10", "program": "dft", "known_error": "In our tests on 74 crystals, 83 quadrupole couplings of various elements lay typically 10% from the measured ones, and within 25% four times in five, though small ones can be far off."}, "notes": ["The gradients are for atoms at rest. Vzz is the tensor's principal value of largest size. A coupling is the size of eQVzz/h, for the isotope's tabulated quadrupole moment Q (Stone, IAEA, INDC(NDS)-0833, 2021). A site's number counts its element's sites in the structure's order.", "Spin–orbit coupling is left out, which can move the gradients at and beside Tl and Hf. In our tests it moved some heavy elements' by next to nothing, and Bi's in Bi₂Se₃ by over half.", "We haven't compared a gradient at Tl with measurement, so the known error doesn't cover it.", "The remaining notes are on the crystal's structure and ground state.", "The gap in r²SCAN+rVV10 is typically 20 to 30% too narrow, by our tests."], "caution": "Some of these results are doubtful; see the notes after them.", "values": {"sites": {"Rb": {"Vzz_1e21_V_per_m2": 5.4, "asymmetry": 0.7, "Vzz_axis": "along b", "isotope": "87Rb", "quadrupole_coupling_size_MHz": 17.4, "highest_NQR_line_MHz": 9.4}, "Tl": {"Vzz_1e21_V_per_m2": -13.6, "asymmetry": 0.61}, "Hf": {"Vzz_1e21_V_per_m2": 5.23, "asymmetry": 0.85, "isotope": "177Hf", "quadrupole_coupling_size_MHz": 426, "highest_NQR_line_MHz": 84.2}, "S1": {"Vzz_1e21_V_per_m2": -0.85, "asymmetry": 0.31, "isotope": "33S", "quadrupole_coupling_size_MHz": 1.43, "highest_NQR_line_MHz": 0.727}, "S2": {"Vzz_1e21_V_per_m2": 1.69, "asymmetry": 0.64, "isotope": "33S", "quadrupole_coupling_size_MHz": 2.84, "highest_NQR_line_MHz": 1.51}, "S3": {"Vzz_1e21_V_per_m2": 2.64, "asymmetry": 0.27, "isotope": "33S", "quadrupole_coupling_size_MHz": 4.43, "highest_NQR_line_MHz": 2.24}}}, "structure": {"cell": {"a": 7.972, "b": 3.778, "c": 10.394, "beta": 97.26}, "sites": [["Rb", "2e", 0.2444, 0.25, 0.4684], ["Tl", "2e", 0.962, 0.25, 0.8535], ["Hf", "2e", 0.5875, 0.25, 0.1639], ["S", "2e", 0.32, 0.25, 0.9831], ["S", "2e", 0.5453, 0.25, 0.718], ["S", "2e", 0.8627, 0.25, 0.2988]], "relaxed_in": "r²SCAN+rVV10", "starting_structure": "a calculated one from the Open Quantum Materials Database"}, "ground_state": {"method": "r²SCAN+rVV10", "program": "dft", "energy_above_hull_meV_per_atom": 4, "magnetic_order": "none"}, "notes_on_the_results": {"notes": ["Where the asymmetry is near 1, Vzz's sign and axis say little."]}, "run_times": {"this_property": ["r²SCAN+rVV10 single point with electric field gradients (12 atoms, 120 k-points): 10 s on 16 vCPUs (Intel Xeon)."]}}